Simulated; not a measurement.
{"formula": "CaYIr2Al", "space_group": "Imm2", "property": "plasma frequency and Fermi velocity", "method": {"name": "r²SCAN", "program": "The DFT code and BoltzTraP2 26.3.1", "known_error": "In our tests on 28 metals, its plasma frequencies missed the measured ones by 13% in the median and were mostly too high, most of all in the magnets Fe and FeSn, at 1.7 and 2.6 times the measured."}, "notes": ["BoltzTraP2 interpolated the bands from 356 irreducible k-points. The sums over the Fermi surface are at 300 K, without spin–orbit coupling. The plasma frequency is Drude's, unscreened. All electrons are taken to have one mean free path λ, which isn't calculated. Correlations that make electrons heavier are left out."], "structure": {"cell": {"a": 3.997, "b": 5.786, "c": 8.727}, "sites": [["Ca", "2a", 0, 0, 0], ["Y", "2a", 0, 0, 0.4005], ["Ir", "4d", 0, 0.2644, 0.705], ["Al", "2b", 0, 0.5, 0.203]], "relaxed_in": "r²SCAN", "starting_structure": "a calculated one from the Open Quantum Materials Database"}, "values": {"plasma_frequency_eV": 3.9, "rms_fermi_velocity_1e5_m_per_s": 4.85, "resistivity_times_mean_free_path_1e-16_ohm_m2": 16.7, "lowest_plasma_frequency_eV": 3.0, "highest_plasma_frequency_eV": 5.0, "resistivity_times_mean_free_path_along_best_axis_1e-16_ohm_m2": 11.0, "resistivity_times_mean_free_path_along_worst_axis_1e-16_ohm_m2": 26.9}, "ground_state": {"method": "r²SCAN", "program": "dft", "energy_above_hull_meV_per_atom": 0, "magnetic_order": "none"}, "notes_on_the_results": {"notes": ["The plasma frequency is 5.00 eV along a, 3.42 along b and 3.00 along c, with a root mean square of 3.90. On their own k-mesh, these sums have 0.50 states per eV and atom at the Fermi level.", "The resistivity times λ is 11.0 × 10⁻¹⁶ Ω m² along a, 19.5 along b and 26.9 along c, with a harmonic mean of 16.7."]}, "run_times": {"this_property": ["r²SCAN single point with band energies, 3 runs (5 atoms, 576 k-points): from 21 s (bands at 136 k-points) to 31 s (bands at 320 k-points) on 4 vCPUs (AMD EPYC), summing to 80 s.", "BoltzTraP2, band interpolation and Boltzmann transport, 2 runs (5 atoms, 3 bands): 6 s (136 irreducible k-points) and 6 s (356 irreducible k-points) on 4 vCPUs (AMD EPYC).", "Together these used 6.1 vCPU-minutes."]}}